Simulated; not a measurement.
{"formula": "CsRb3I4", "space_group": "Cmmm", "property": "spin–orbit splittings at the band edges", "method": {"name": "r²SCAN with spin–orbit coupling", "program": "dft", "known_error": "In our tests on 11 semiconductors with no atom heavier than tellurium, r²SCAN's split-off energies were typically 5% under the measured ones (in Carrier and Wei, arXiv:cond-mat/0403409), while its gaps are usually too narrow, and its spin splittings have had only one test against measurement (Sakano et al., arXiv:1205.3005)."}, "notes": ["The bands, and so the gap, were made self-consistent with spin–orbit coupling, with no atom moved.", "The crystal has an inversion, which with time reversal keeps every level twofold, so no band's spins are split.", "The remaining notes are on the crystal's structure and ground state.", "The gap of a halide in r²SCAN+rVV10 is typically 25 to 35% too narrow, by our tests.", "With spin–orbit coupling a gap in r²SCAN+rVV10 is usually too narrow, so it needn't be nearer the real one than the gap without."], "caution": "Some of these results are doubtful; see the notes after them.", "values": {"r²SCAN_gap_without_the_coupling_eV": 4.52, "r²SCAN_gap_with_the_coupling_eV": 4.2, "valence_top_at": "Γ", "conduction_bottom_at": "Γ", "valence_spin_splitting_meV": 0, "valence_spin_splitting_coefficient_α_eV_Å": 0, "conduction_spin_splitting_meV": 0, "conduction_spin_splitting_coefficient_α_eV_Å": 0}, "structure": {"cell": {"a": 10.48, "b": 14.8, "c": 5.225}, "sites": [["Cs", "2a", 0, 0, 0], ["Rb", "2b", 0.5, 0, 0], ["Rb", "4f", 0.25, 0.25, 0.5], ["I", "4h", 0.2601, 0, 0.5], ["I", "4i", 0, 0.2549, 0]], "relaxed_in": "r²SCAN+rVV10", "starting_structure": "a calculated one from the Alexandria database"}, "ground_state": {"method": "r²SCAN+rVV10", "program": "dft", "energy_above_hull_meV_per_atom": 13, "magnetic_order": "none"}, "notes_on_the_results": {"notes": ["Without the coupling, the valence edge at Γ has three levels within 7.3 meV. With it, the second pair of levels there lies 7.6 meV lower than the first, and the third 231 meV lower. The closest fit to one threefold level has a split-off energy of 227 meV. That doesn't count as a value, since without the coupling another level lies only 212 meV beyond them, and may be among those pairs.", "Without the coupling, the conduction edge isn't a threefold level that lies clear of the other bands, so it gets no split-off energy."]}, "run_times": {"this_property": ["r²SCAN single point, 2 runs (8 atoms): 10 s (32 k-points) and 14 s (96 k-points) on 4 vCPUs (Intel Xeon).", "r²SCAN single point with band energies, 2 runs (8 atoms, 32 k-points): 7 s (bands at 4 k-points) and 24 s (bands at 52 k-points) on 4 vCPUs.", "r²SCAN+SOC single point with band energies (8 atoms, 32 k-points, with a search for the band edges over many further k-points): 27 s on 16 vCPUs (Intel Xeon).", "Together these used 11 vCPU-minutes."]}}